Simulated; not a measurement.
{"formula": "ZnBe3Se4", "space_group": "P-43m", "property": "point defect", "of": {"defect": "F on Se's site"}, "method": {"name": "HSE06 supercell at one k-point, with the atoms held where r²SCAN left them after a search in PBEsol, and corrected for its size", "program": "VASP 6.6.1, with our DFT code for the band gap and the permittivities, and pydefect 0.10.1 for the correction", "known_error": "Twenty donors' levels were 0.13 eV from measured ones on average, but the eight deeper than 0.1 eV were 0.3 off and the worst 1.2."}, "notes": ["Only the nearest neighbours are listed, so longer bonds may be left out.", "The remaining notes are on the crystal's structure and ground state.", "The gap in r²SCAN is typically 20 to 30% too narrow, by our tests."], "caution": "Some of these results are doubtful; see the notes after them.", "values": {"host_band_gap_eV": 3.56, "stable_charges": [1, -1], "transition_levels": [{"charges": "+1/-1", "above_valence_band_eV": 2.25, "below_conduction_band_eV": 1.31}]}, "structure": {"cell": {"a": 5.293}, "sites": [["Zn", "1a", 0, 0, 0], ["Be", "3c", 0, 0.5, 0.5], ["Se", "4e", 0.2618, 0.2618, 0.2618]], "relaxed_in": "r²SCAN", "starting_structure": "a calculated one, made by putting other elements into a structure from the Materials Project or the Crystallography Open Database and relaxing it with the learned potential PET-OMat"}, "ground_state": {"method": "r²SCAN", "program": "our DFT code", "energy_above_hull_meV_per_atom": 25, "magnetic_order": "none"}, "notes_on_the_results": {"notes": ["Charges from +1 to −1 were calculated, in a supercell of 64 atoms whose images lie 10.6 Å apart. There, at one mean-value k-point, away from Γ, VASP relaxed 13 defect structures with PBEsol, and then, with r²SCAN, the best at each charge that the defect held. A relaxation stops, often at its first step in the second functional, once it is predicted to gain under 4 meV more in the first or 8 meV in the second, and that gain is counted. One that runs out of steps may have up to 50 meV left. The size correction (after Kumagai and Oba) uses a static permittivity of 8.1.", "VASP then ran HSE06 on three of the defect's structures and on the perfect cell, with the atoms held. Those are the states that were stable in r²SCAN or might become so, and the hybrid hasn't tested any other charge. The valence-band top is the perfect cell's highest level, moved by r²SCAN's step from its k-point to the true top, and the gap of 3.6 eV is HSE06's by our DFT code.", "As the Fermi level rises through the gap, the defect's charge goes from +1 to −1. (+1/−1) lies 2.25 eV above the valence-band top and 1.31 eV below the conduction-band bottom. It takes more than one electron at once (negative U), and there the charge 0 lies 0.30 eV higher.", "Counting from the valence-band top, the study from r²SCAN's energies, in the same gap, has (+1/−1) at 2.19 eV.", "At a charge of +1, it has 2 Be at 1.64 Å, where Se had 3 Be at 2.26 Å and 1 Zn at 2.40 Å (of which 1 Zn is now 3.21 Å away and 1 Be is now 3.56 Å away), and lies 0.8 Å off the site. At a charge of −1, it has 2 Be at 1.62 Å, where Se had 3 Be at 2.26 Å and 1 Zn at 2.40 Å (of which 1 Zn is now 2.65 Å away and 1 Be is now 3.29 Å away), and lies 1.1 Å off the site, and one Zn atom has moved 1.3 Å off its site.", "HSE06 often makes so wide a gap too narrow, by a few tenths of an eV or, in the widest, by over 2 eV, so levels may lie further from one edge or both than is given, and one just inside the true gap may be missed."]}, "run_times": {"this_property": ["Our DFT code, r²SCAN single point (8 atoms, 54 k-points): 6 s on 4 vCPUs (AMD EPYC).", "Our DFT code, HSE06 single point (8 atoms, 32 k-points): 10 s on 16 vCPUs (AMD EPYC).", "Our DFT code, r²SCAN single point with band energies (8 atoms, 128 k-points, bands at 4 k-points): 9 s on 4 vCPUs (AMD EPYC).", "Our DFT code, r²SCAN DFPT Γ-point phonons, permittivity and Born charges with their ground state (8 atoms, 54 k-points, further k-points of its own for the field's response): 44 s on 4 vCPUs (AMD EPYC).", "pydefect, finite-size charge corrections, 13 runs: 2 to 3 s each on 4 vCPUs (AMD EPYC), summing to 37 s.", "Its runs, timed or not, include those on the perfect crystal, and the semilocal search for the defect's structures."]}}